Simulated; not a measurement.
{"material": "amorphous Si₀.₈Hf₀.₂O₂ on Ge₇Sn", "family": "amorphous insulators on silicon, germanium and other cubic channels", "design": {"channel": "Ge7Sn", "host": "Si", "guest": "Hf", "share": 0.2, "nitrogen": 0}, "what": "one periodic stack of amorphous Si₀.₈Hf₀.₂O₂ and Ge₇Sn(001), with two interfaces", "formula": "Hf10Sn12Ge76O116Si40", "method": "A stack is periodic, with two abrupt interfaces on Ge₇Sn(001), and has no native oxide, interlayer, hydrogen or fixed charge. The insulator has just enough extra anions to take the electrons of the faces' cut bonds. The channel is an unstrained, ordered cell of eight atoms, and not a random alloy. The insulator was melted and quenched between the faces by the learned potential PET-MAD, with every mass set to 25 u, under restraints that keep the channel whole, its back bonds free of anions, the anions apart and the film unpolarised. Then r²SCAN relaxed it for up to about eight steps at one k-point, with the channel's inner planes held, and lined up the two sides by the potentials at their atoms. The insulator's edges are medians over 6 cells of the glass alone, which PET-MAD quenched and r²SCAN relaxed. They are from PBE0 with 1/ε∞ of exact exchange, in one snapshot of PET-MAD's zero-point and 300 K vibrations. The channel's edges are HSE06's at r²SCAN's lattice, with the valence edge raised as spin–orbit coupling raises r²SCAN's. The code is our DFT code, but for the channel's lattice and spin–orbit shift and the glass's ε∞, which are VASP's.", "check_against_measurements": {"summary": "This method failed its check, against internal photoemission from one group on 12 channels and photoemission from seven groups on silicon. Between channels, a change in the insulator's conduction edge over the channel's valence edge was 0.68 eV off (root mean square), where 0.5 was allowed and predicting no change gives 0.70. A change of insulator was 0.69 eV off for electrons, against 0.64, and 0.87 for holes, against 0.92. Without silica, both were about twice as far off as predicting no change. Against internal photoemission, the conduction edges of insulators other than silica lay 0.5 eV too low on silicon, on average, and 0.5 eV too high on germanium. Barriers for holes were 0.7 eV too high on average, and Al₂O₃'s and HfO₂'s on silicon 0.9 to 2.3 eV too high. Nine of the alloy channels weren't compared, SiGe among them. The channel's gap, which the barrier for electrons subtracts, is unchecked, as are the density, the permittivity and the bonds.", "properties": {}}, "caveats": ["The potential feels no long-range field, and it sets where the ions near the interface end up, and so the interface's dipole. Melting eight pairs again in r²SCAN moved their mean barriers by up to 0.7 eV, and the standard errors leave that out.", "A stack has a gap if r²SCAN gives it over 0.3 eV at its one k-point. The others are averaged in, and the mean is unsound if they are the majority.", "By our own rule, a cell is partly crystallised if its cations' strongest Bragg peak is over half a perfect crystal's. Glassy ones have 0.15 to 0.4 of it, and some lie between.", "The hybrid's gaps of these glasses can miss those of real films by about 2 eV either way. Silica's is 9.9 eV against a measured 8.9 (Afanas'ev and Stesmans, 2000)."], "caution": "Some of these results are doubtful; see the notes after them.", "this_stack": {"electron_barrier_ev": 5.092, "hole_barrier_ev": 3.844, "r2scan_gap_at_one_k_point_ev": 0.472}, "mean_of_all_stacks": {"electron_barrier_ev": 4.623, "hole_barrier_ev": 4.314, "percent_with_a_gap": 90.0}, "partly_crystallised": false, "strongest_bragg_peak_of_the_cations": 0.203, "mean_atom_of_the_channel_faces": {"bonds_to_insulator_anions": 2.0, "bonds_to_insulator_cations": 0.0, "bonds_along_the_face": 0.0, "share_with_under_four_bonds": 0.062}, "largest_force_left_ev_angstrom": 0.084, "quench_ps": 13.8, "structure_from_learned_potential": {"lattice_angstrom": [[11.592, 0.0, 0.0], [0.0, 11.592, 0.0], [0.0, 0.0, 35.664]], "sites_fractional": [["Ge", 0.9785, 0.9775, 0.4073], ["Ge", 0.243, 0.2891, 0.4088], ["Ge", 0.0292, 0.5235, 0.4162], ["Ge", 0.2327, 0.7304, 0.4135], ["Ge", 0.5175, 0.0016, 0.4023], ["Ge", 0.7656, 0.2547, 0.423], ["Ge", 0.5429, 0.4986, 0.4085], ["Ge", 0.7541, 0.7881, 0.4055], ["Ge", 0.1227, 0.3982, 0.3659], ["Sn", 0.3697, 0.1376, 0.3703], ["Ge", 0.124, 0.8675, 0.3694], ["Sn", 0.3844, 0.6195, 0.3715], ["Ge", 0.6392, 0.3557, 0.3684], ["Sn", 0.8776, 0.1421, 0.3689], ["Ge", 0.6241, 0.8789, 0.3595], ["Sn", 0.8751, 0.622, 0.3723], ["Ge", 0.0093, 0.263, 0.3259], ["Ge", 0.2449, 0.9977, 0.3283], ["Ge", 0.001, 0.7492, 0.3268], ["Ge", 0.2528, 0.5052, 0.3251], ["Ge", 0.5031, 0.2543, 0.3258], ["Ge", 0.7534, 0.0059, 0.3246], ["Ge", 0.5004, 0.7494, 0.3249], ["Ge", 0.7473, 0.4938, 0.3275], ["Ge", 0.125, 0.125, 0.2857], ["Ge", 0.375, 0.375, 0.2857], ["Ge", 0.125, 0.625, 0.2857], ["Ge", 0.375, 0.875, 0.2857], ["Ge", 0.625, 0.125, 0.2857], ["Ge", 0.875, 0.375, 0.2857], ["Ge", 0.625, 0.625, 0.2857], ["Ge", 0.875, 0.875, 0.2857], ["Ge", 0.0041, 0.9959, 0.2465], ["Ge", 0.2459, 0.2541, 0.2465], ["Ge", 0.0041, 0.4959, 0.2465], ["Ge", 0.2459, 0.7541, 0.2465], ["Ge", 0.5041, 0.9959, 0.2465], ["Ge", 0.7459, 0.2541, 0.2465], ["Ge", 0.5041, 0.4959, 0.2465], ["Ge", 0.7459, 0.7541, 0.2465], ["Ge", 0.125, 0.375, 0.2045], ["Sn", 0.375, 0.125, 0.2045], ["Ge", 0.125, 0.875, 0.2045], ["Sn", 0.375, 0.625, 0.2045], ["Ge", 0.625, 0.375, 0.2045], ["Sn", 0.875, 0.125, 0.2045], ["Ge", 0.625, 0.875, 0.2045], ["Sn", 0.875, 0.625, 0.2045], ["Ge", 0.0041, 0.2541, 0.1625], ["Ge", 0.2459, 0.9959, 0.1625], ["Ge", 0.0041, 0.7541, 0.1625], ["Ge", 0.2459, 0.4959, 0.1625], ["Ge", 0.5041, 0.2541, 0.1625], ["Ge", 0.7459, 0.9959, 0.1625], ["Ge", 0.5041, 0.7541, 0.1625], ["Ge", 0.7459, 0.4959, 0.1625], ["Ge", 0.125, 0.125, 0.1232], ["Ge", 0.375, 0.375, 0.1232], ["Ge", 0.125, 0.625, 0.1232], ["Ge", 0.375, 0.875, 0.1232], ["Ge", 0.625, 0.125, 0.1232], ["Ge", 0.875, 0.375, 0.1232], ["Ge", 0.625, 0.625, 0.1232], ["Ge", 0.875, 0.875, 0.1232], ["Ge", 0.0001, 0.9968, 0.0826], ["Ge", 0.2552, 0.2549, 0.0831], ["Ge", 0.9994, 0.4948, 0.0814], ["Ge", 0.2482, 0.753, 0.0866], ["Ge", 0.506, 0.0003, 0.0866], ["Ge", 0.7548, 0.2507, 0.0841], ["Ge", 0.5043, 0.4941, 0.0839], ["Ge", 0.7558, 0.7447, 0.0829], ["Ge", 0.1383, 0.3799, 0.0417], ["Sn", 0.4222, 0.1591, 0.0437], ["Ge", 0.1301, 0.8716, 0.0461], ["Sn", 0.3786, 0.6333, 0.0432], ["Ge", 0.6133, 0.3537, 0.0455], ["Sn", 0.8904, 0.1409, 0.0358], ["Ge", 0.6277, 0.8764, 0.0478], ["Sn", 0.856, 0.6043, 0.0344], ["Ge", 0.0437, 0.2588, 0.994], ["Ge", 0.2701, 0.0134, 0.0206], ["Ge", 0.0296, 0.724, 0.0061], ["Ge", 0.2293, 0.5322, 0.0017], ["Ge", 0.5781, 0.2197, 0.9871], ["Ge", 0.7193, 0.978, 0.9952], ["Ge", 0.4848, 0.7953, 0.0046], ["Ge", 0.6755, 0.4886, 0.9961], ["Si", 0.3956, 0.4086, 0.4755], ["O", 0.7424, 0.6042, 0.4876], ["Si", 0.3648, 0.5568, 0.7979], ["O", 0.2352, 0.1769, 0.8217], ["O", 0.9153, 0.5327, 0.6715], ["O", 0.2823, 0.9094, 0.8624], ["O", 0.4566, 0.0745, 0.7524], ["O", 0.0902, 0.8296, 0.8946], ["Si", 0.3186, 0.3599, 0.6062], ["Si", 0.6413, 0.6737, 0.4671], ["O", 0.9976, 0.4712, 0.4602], ["Hf", 0.7554, 0.0293, 0.7399], ["Si", 0.1616, 0.1573, 0.6253], ["Si", 0.2321, 0.8123, 0.8893], ["Si", 0.8499, 0.3038, 0.6102], ["O", 0.0179, 0.1821, 0.5162], ["O", 0.8649, 0.7219, 0.8878], ["Si", 0.5318, 0.1265, 0.787], ["Si", 0.3276, 0.9569, 0.6499], ["Si", 0.6667, 0.7599, 0.7264], ["O", 0.5163, 0.2672, 0.7897], ["O", 0.807, 0.0191, 0.5158], ["Si", 0.0244, 0.9583, 0.8841], ["O", 0.4296, 0.6011, 0.9137], ["O", 0.8433, 0.911, 0.4221], ["O", 0.805, 0.6666, 0.6232], ["O", 0.6666, 0.1068, 0.7809], ["O", 0.0854, 0.2142, 0.9481], ["Si", 0.8796, 0.4279, 0.95], ["O", 0.2318, 0.672, 0.8845], ["O", 0.4816, 0.2205, 0.6987], ["O", 0.8593, 0.2286, 0.6476], ["Si", 0.8023, 0.5387, 0.6445], ["Si", 0.2245, 0.7293, 0.6646], ["O", 0.3637, 0.5164, 0.5014], ["O", 0.4347, 0.5025, 0.7138], ["O", 0.2443, 0.6812, 0.6225], ["O", 0.0826, 0.9783, 0.9632], ["O", 0.3633, 0.2774, 0.5723], ["O", 0.2664, 0.0668, 0.6296], ["O", 0.0607, 0.1249, 0.6541], ["Si", 0.3643, 0.9378, 0.9412], ["O", 0.5191, 0.3733, 0.8545], ["O", 0.2301, 0.1852, 0.5209], ["O", 0.649, 0.7926, 0.8935], ["Si", 0.2114, 0.601, 0.5872], ["O", 0.4855, 0.9404, 0.919], ["O", 0.0377, 0.3359, 0.8483], ["O", 0.2703, 0.0122, 0.4656], ["Si", 0.3501, 0.8995, 0.466], ["O", 0.5361, 0.7083, 0.7259], ["O", 0.9685, 0.7882, 0.9628], ["O", 0.9145, 0.5634, 0.949], ["Si", 0.4952, 0.9711, 0.5286], ["Si", 0.8797, 0.6637, 0.7664], ["Si", 0.9615, 0.4176, 0.8742], ["O", 0.7763, 0.8634, 0.8376], ["O", 0.1348, 0.2089, 0.4331], ["Si", 0.416, 0.6372, 0.723], ["O", 0.4029, 0.8843, 0.6197], ["O", 0.9755, 0.6391, 0.7353], ["Si", 0.3685, 0.2132, 0.533], ["Si", 0.7733, 0.5201, 0.8246], ["O", 0.5912, 0.7592, 0.6206], ["O", 0.2064, 0.1173, 0.9913], ["O", 0.2901, 0.4848, 0.5895], ["O", 0.8056, 0.2197, 0.577], ["O", 0.6771, 0.572, 0.6645], ["O", 0.2898, 0.8253, 0.931], ["O", 0.7972, 0.1588, 0.4618], ["Si", 0.6882, 0.7053, 0.647], ["Si", 0.4431, 0.5017, 0.9461], ["Si", 0.5524, 0.3845, 0.8101], ["O", 0.1115, 0.0602, 0.8974], ["O", 0.7736, 0.3313, 0.5096], ["O", 0.4469, 0.9037, 0.434], ["Si", 0.9482, 0.1737, 0.6778], ["O", 0.2574, 0.4702, 0.8043], ["Si", 0.1548, 0.0892, 0.9444], ["Hf", 0.8457, 0.4678, 0.4885], ["Hf", 0.1312, 0.1049, 0.474], ["O", 0.7394, 0.4221, 0.9563], ["O", 0.7811, 0.423, 0.6201], ["O", 0.2275, 0.8694, 0.6645], ["O", 0.8748, 0.9923, 0.7804], ["O", 0.6862, 0.8755, 0.7494], ["O", 0.6901, 0.9493, 0.9479], ["O", 0.3291, 0.6899, 0.6919], ["O", 0.706, 0.787, 0.6831], ["O", 0.9371, 0.3713, 0.9873], ["O", 0.2924, 0.3801, 0.4456], ["O", 0.5573, 0.7709, 0.9616], ["Si", 0.4952, 0.0844, 0.708], ["O", 0.0028, 0.2798, 0.7013], ["Si", 0.494, 0.8142, 0.594], ["O", 0.3734, 0.2193, 0.8851], ["O", 0.4449, 0.7137, 0.5671], ["O", 0.8754, 0.9761, 0.9916], ["O", 0.2114, 0.2896, 0.6264], ["O", 0.6251, 0.6215, 0.4239], ["O", 0.6344, 0.0665, 0.4251], ["O", 0.9167, 0.9566, 0.9146], ["Si", 0.1097, 0.3445, 0.72], ["O", 0.7542, 0.6682, 0.7466], ["O", 0.4197, 0.2916, 0.5001], ["O", 0.0994, 0.6827, 0.6775], ["O", 0.716, 0.1298, 0.0043], ["O", 0.5373, 0.5359, 0.9781], ["Hf", 0.3737, 0.6804, 0.5184], ["O", 0.3946, 0.8819, 0.5099], ["O", 0.7942, 0.3949, 0.4362], ["O", 0.9746, 0.3532, 0.5967], ["O", 0.4124, 0.3759, 0.6383], ["O", 0.3871, 0.9231, 0.9876], ["O", 0.3502, 0.6464, 0.764], ["O", 0.315, 0.4439, 0.8793], ["O", 0.1066, 0.4789, 0.7075], ["O", 0.8819, 0.0858, 0.7044], ["O", 0.0911, 0.327, 0.7647], ["O", 0.5136, 0.4309, 0.4519], ["O", 0.1235, 0.3659, 0.5474], ["Si", 0.7494, 0.7536, 0.8635], ["O", 0.477, 0.3805, 0.9263], ["O", 0.4293, 0.0909, 0.5376], ["O", 0.627, 0.0523, 0.7024], ["Si", 0.341, 0.5833, 0.8781], ["Si", 0.1165, 0.2287, 0.5462], ["Si", 0.0214, 0.5836, 0.6967], ["O", 0.5255, 0.6909, 0.4896], ["O", 0.2382, 0.3017, 0.7094], ["O", 0.6844, 0.427, 0.8077], ["O", 0.1269, 0.6352, 0.4299], ["O", 0.3164, 0.4802, 0.965], ["O", 0.9229, 0.7722, 0.792], ["O", 0.5855, 0.9922, 0.4962], ["Hf", 0.7302, 0.9904, 0.4679], ["O", 0.3895, 0.6233, 0.8381], ["O", 0.872, 0.5541, 0.7949], ["O", 0.2825, 0.7756, 0.4611], ["O", 0.406, 0.005, 0.6837], ["O", 0.9332, 0.4904, 0.5365], ["Hf", 0.3303, 0.0837, 0.8536], ["O", 0.5458, 0.9131, 0.5656], ["O", 0.4714, 0.0741, 0.8252], ["Hf", 0.1649, 0.3292, 0.8121], ["O", 0.8372, 0.4553, 0.8586], ["Hf", 0.9968, 0.6651, 0.9133], ["O", 0.4804, 0.485, 0.7902], ["Si", 0.888, 0.8961, 0.8108], ["Si", 0.9556, 0.9283, 0.957], ["Si", 0.0226, 0.4489, 0.5673], ["O", 0.6945, 0.8029, 0.4538], ["Hf", 0.3898, 0.3549, 0.6919], ["O", 0.0368, 0.533, 0.8834], ["Hf", 0.8379, 0.184, 0.524], ["O", 0.1103, 0.1479, 0.5823], ["O", 0.9855, 0.945, 0.8418], ["Si", 0.5985, 0.8603, 0.9287], ["O", 0.2281, 0.6652, 0.5477], ["O", 0.0794, 0.5536, 0.5904], ["Si", 0.421, 0.3478, 0.8852], ["O", 0.1305, 0.6344, 0.9798], ["O", 0.0214, 0.9952, 0.4547], ["O", 0.7111, 0.6374, 0.8413], ["O", 0.9245, 0.3582, 0.914], ["O", 0.2929, 0.0535, 0.9324]]}, "structure_after_r2scan": {"lattice_angstrom": [[11.592, 0.0, 0.0], [0.0, 11.592, 0.0], [0.0, 0.0, 35.664]], "sites_fractional": [["Ge", 0.9823, 0.9637, 0.4046], ["Ge", 0.238, 0.2834, 0.4059], ["Ge", 0.0224, 0.5152, 0.414], ["Ge", 0.2281, 0.719, 0.4111], ["Ge", 0.517, 0.0003, 0.4008], ["Ge", 0.7695, 0.2352, 0.4188], ["Ge", 0.542, 0.4868, 0.4056], ["Ge", 0.7514, 0.7841, 0.4015], ["Ge", 0.1198, 0.3937, 0.3642], ["Sn", 0.3696, 0.1358, 0.3697], ["Ge", 0.1259, 0.8571, 0.3675], ["Sn", 0.3844, 0.6121, 0.3715], ["Ge", 0.6409, 0.3456, 0.3667], ["Sn", 0.8883, 0.1309, 0.3676], ["Ge", 0.6207, 0.8783, 0.3578], ["Sn", 0.8703, 0.6167, 0.3716], ["Ge", 0.0083, 0.2609, 0.324], ["Ge", 0.2437, 0.9956, 0.3276], ["Ge", 0.998, 0.7442, 0.3256], ["Ge", 0.251, 0.5028, 0.3242], ["Ge", 0.5014, 0.2537, 0.3243], ["Ge", 0.7531, 0.0043, 0.3238], ["Ge", 0.4974, 0.7466, 0.324], ["Ge", 0.7434, 0.4894, 0.3263], ["Ge", 0.125, 0.125, 0.2857], ["Ge", 0.375, 0.375, 0.2857], ["Ge", 0.125, 0.625, 0.2857], ["Ge", 0.375, 0.875, 0.2857], ["Ge", 0.625, 0.125, 0.2857], ["Ge", 0.875, 0.375, 0.2857], ["Ge", 0.625, 0.625, 0.2857], ["Ge", 0.875, 0.875, 0.2857], ["Ge", 0.0041, 0.9959, 0.2465], ["Ge", 0.2459, 0.2541, 0.2465], ["Ge", 0.0041, 0.4959, 0.2465], ["Ge", 0.2459, 0.7541, 0.2465], ["Ge", 0.5041, 0.9959, 0.2465], ["Ge", 0.7459, 0.2541, 0.2465], ["Ge", 0.5041, 0.4959, 0.2465], ["Ge", 0.7459, 0.7541, 0.2465], ["Ge", 0.125, 0.375, 0.2045], ["Sn", 0.375, 0.125, 0.2045], ["Ge", 0.125, 0.875, 0.2045], ["Sn", 0.375, 0.625, 0.2045], ["Ge", 0.625, 0.375, 0.2045], ["Sn", 0.875, 0.125, 0.2045], ["Ge", 0.625, 0.875, 0.2045], ["Sn", 0.875, 0.625, 0.2045], ["Ge", 0.0041, 0.2541, 0.1625], ["Ge", 0.2459, 0.9959, 0.1625], ["Ge", 0.0041, 0.7541, 0.1625], ["Ge", 0.2459, 0.4959, 0.1625], ["Ge", 0.5041, 0.2541, 0.1625], ["Ge", 0.7459, 0.9959, 0.1625], ["Ge", 0.5041, 0.7541, 0.1625], ["Ge", 0.7459, 0.4959, 0.1625], ["Ge", 0.125, 0.125, 0.1232], ["Ge", 0.375, 0.375, 0.1232], ["Ge", 0.125, 0.625, 0.1232], ["Ge", 0.375, 0.875, 0.1232], ["Ge", 0.625, 0.125, 0.1232], ["Ge", 0.875, 0.375, 0.1232], ["Ge", 0.625, 0.625, 0.1232], ["Ge", 0.875, 0.875, 0.1232], ["Ge", 0.9994, 0.9928, 0.0818], ["Ge", 0.2555, 0.2529, 0.0832], ["Ge", 0.9959, 0.4924, 0.0802], ["Ge", 0.246, 0.7538, 0.0861], ["Ge", 0.504, 0.0018, 0.0862], ["Ge", 0.7516, 0.2537, 0.0837], ["Ge", 0.5046, 0.4935, 0.0838], ["Ge", 0.7533, 0.7439, 0.0827], ["Ge", 0.1318, 0.3688, 0.0413], ["Sn", 0.4183, 0.1556, 0.0418], ["Ge", 0.1258, 0.8653, 0.0431], ["Sn", 0.3741, 0.6289, 0.0431], ["Ge", 0.6081, 0.3515, 0.0441], ["Sn", 0.8849, 0.1381, 0.0369], ["Ge", 0.621, 0.8726, 0.0474], ["Sn", 0.8502, 0.6039, 0.0325], ["Ge", 0.0342, 0.2495, 0.9924], ["Ge", 0.2656, 0.0086, 0.0189], ["Ge", 0.029, 0.7109, 0.0033], ["Ge", 0.2301, 0.517, 0.003], ["Ge", 0.5833, 0.2075, 0.9881], ["Ge", 0.717, 0.9622, 0.9941], ["Ge", 0.477, 0.7899, 0.0042], ["Ge", 0.6724, 0.4818, 0.9937], ["Si", 0.3891, 0.4035, 0.4714], ["O", 0.7328, 0.5897, 0.4834], ["Si", 0.3442, 0.5454, 0.796], ["O", 0.2203, 0.1563, 0.8184], ["O", 0.8982, 0.5257, 0.6697], ["O", 0.2759, 0.8933, 0.8599], ["O", 0.443, 0.072, 0.7465], ["O", 0.0787, 0.8219, 0.8898], ["Si", 0.3088, 0.3554, 0.6016], ["Si", 0.6361, 0.6644, 0.4626], ["O", 0.9859, 0.4608, 0.4572], ["Hf", 0.7397, 0.0306, 0.7375], ["Si", 0.1516, 0.1473, 0.6229], ["Si", 0.2202, 0.8017, 0.8876], ["Si", 0.8445, 0.2992, 0.6086], ["O", 0.0119, 0.1672, 0.5128], ["O", 0.857, 0.7093, 0.8837], ["Si", 0.5126, 0.1248, 0.7821], ["Si", 0.3181, 0.9445, 0.6456], ["Si", 0.6421, 0.7603, 0.7246], ["O", 0.4903, 0.265, 0.7855], ["O", 0.7954, 0.0109, 0.5141], ["Si", 0.0099, 0.9499, 0.8821], ["O", 0.4136, 0.5862, 0.9117], ["O", 0.8429, 0.9036, 0.418], ["O", 0.7893, 0.6579, 0.6214], ["O", 0.6489, 0.1134, 0.7764], ["O", 0.0728, 0.2023, 0.9465], ["Si", 0.8771, 0.4209, 0.9465], ["O", 0.2109, 0.6588, 0.886], ["O", 0.4588, 0.2126, 0.6909], ["O", 0.8486, 0.2146, 0.644], ["Si", 0.7857, 0.5298, 0.6426], ["Si", 0.2081, 0.7168, 0.6611], ["O", 0.357, 0.511, 0.4972], ["O", 0.4296, 0.4961, 0.7126], ["O", 0.2273, 0.6685, 0.6189], ["O", 0.0754, 0.9678, 0.9614], ["O", 0.3631, 0.2744, 0.5684], ["O", 0.2546, 0.0546, 0.6262], ["O", 0.0537, 0.1205, 0.6534], ["Si", 0.3533, 0.9264, 0.9392], ["O", 0.5003, 0.3641, 0.8515], ["O", 0.2238, 0.17, 0.5204], ["O", 0.6401, 0.7746, 0.8941], ["Si", 0.1983, 0.5953, 0.5817], ["O", 0.4741, 0.924, 0.9167], ["O", 0.0227, 0.3184, 0.8436], ["O", 0.2704, 0.0078, 0.4604], ["Si", 0.348, 0.8935, 0.462], ["O", 0.5106, 0.7107, 0.7231], ["O", 0.9774, 0.7702, 0.9582], ["O", 0.9188, 0.5535, 0.9441], ["Si", 0.4918, 0.9642, 0.5247], ["Si", 0.8539, 0.6625, 0.7644], ["Si", 0.9488, 0.4034, 0.8693], ["O", 0.755, 0.8535, 0.8371], ["O", 0.1326, 0.2037, 0.4317], ["Si", 0.3974, 0.6289, 0.7212], ["O", 0.388, 0.8742, 0.6134], ["O", 0.9432, 0.6524, 0.7304], ["Si", 0.3624, 0.2062, 0.5298], ["Si", 0.7573, 0.508, 0.821], ["O", 0.5789, 0.7539, 0.6182], ["O", 0.2028, 0.1085, 0.988], ["O", 0.272, 0.4757, 0.5829], ["O", 0.8105, 0.2223, 0.5725], ["O", 0.6591, 0.5626, 0.6616], ["O", 0.2751, 0.8156, 0.9295], ["O", 0.8084, 0.1418, 0.4575], ["Si", 0.6728, 0.6966, 0.6451], ["Si", 0.4348, 0.4876, 0.9442], ["Si", 0.5337, 0.3782, 0.8073], ["O", 0.0987, 0.0503, 0.8953], ["O", 0.7537, 0.312, 0.5025], ["O", 0.4447, 0.8952, 0.4298], ["Si", 0.9386, 0.1706, 0.6757], ["O", 0.2452, 0.448, 0.8006], ["Si", 0.1454, 0.0786, 0.9425], ["Hf", 0.8309, 0.4506, 0.4846], ["Hf", 0.1293, 0.0956, 0.4714], ["O", 0.7372, 0.4195, 0.9537], ["O", 0.7672, 0.4132, 0.6185], ["O", 0.2197, 0.8565, 0.661], ["O", 0.8498, 0.9845, 0.7796], ["O", 0.66, 0.8805, 0.745], ["O", 0.6762, 0.9382, 0.9474], ["O", 0.3084, 0.67, 0.6888], ["O", 0.6889, 0.777, 0.6815], ["O", 0.9337, 0.364, 0.9837], ["O", 0.2903, 0.3844, 0.439], ["O", 0.5452, 0.7587, 0.9612], ["Si", 0.4837, 0.0798, 0.7023], ["O", 0.9891, 0.2864, 0.695], ["Si", 0.486, 0.8069, 0.5898], ["O", 0.3593, 0.2061, 0.8816], ["O", 0.4437, 0.7056, 0.5621], ["O", 0.8697, 0.9439, 0.9904], ["O", 0.2065, 0.2774, 0.6211], ["O", 0.6234, 0.6127, 0.4192], ["O", 0.6357, 0.0645, 0.4234], ["O", 0.9068, 0.9417, 0.9139], ["Si", 0.0935, 0.346, 0.717], ["O", 0.7243, 0.6708, 0.7478], ["O", 0.4027, 0.2826, 0.4946], ["O", 0.0806, 0.6753, 0.6737], ["O", 0.7191, 0.1153, 0.0029], ["O", 0.5332, 0.5225, 0.9747], ["Hf", 0.3684, 0.675, 0.5141], ["O", 0.3895, 0.8763, 0.5062], ["O", 0.7886, 0.3785, 0.4311], ["O", 0.9695, 0.3567, 0.5996], ["O", 0.3982, 0.3846, 0.6341], ["O", 0.3777, 0.9134, 0.9854], ["O", 0.3281, 0.6344, 0.7616], ["O", 0.2963, 0.4291, 0.8783], ["O", 0.0795, 0.484, 0.7124], ["O", 0.8741, 0.0867, 0.7041], ["O", 0.0819, 0.3041, 0.7601], ["O", 0.5108, 0.4226, 0.4494], ["O", 0.1093, 0.3493, 0.5456], ["Si", 0.7365, 0.7396, 0.8623], ["O", 0.4646, 0.3664, 0.9235], ["O", 0.4304, 0.087, 0.5331], ["O", 0.6183, 0.0575, 0.6977], ["Si", 0.3199, 0.5685, 0.8775], ["Si", 0.1065, 0.2123, 0.5442], ["Si", 0.9986, 0.5842, 0.6955], ["O", 0.5177, 0.6848, 0.4831], ["O", 0.222, 0.3169, 0.7022], ["O", 0.6673, 0.4151, 0.8044], ["O", 0.1195, 0.6275, 0.4272], ["O", 0.3114, 0.464, 0.9651], ["O", 0.9008, 0.7654, 0.7916], ["O", 0.5798, 0.9792, 0.4912], ["Hf", 0.7297, 0.9788, 0.4652], ["O", 0.3572, 0.6121, 0.8366], ["O", 0.8512, 0.546, 0.7899], ["O", 0.2781, 0.7703, 0.4576], ["O", 0.4027, 0.991, 0.678], ["O", 0.9159, 0.4604, 0.5333], ["Hf", 0.319, 0.0692, 0.8505], ["O", 0.5407, 0.9062, 0.562], ["O", 0.4554, 0.0663, 0.8198], ["Hf", 0.1509, 0.3083, 0.8082], ["O", 0.8244, 0.4392, 0.8534], ["Hf", 0.9943, 0.6529, 0.9066], ["O", 0.4673, 0.4859, 0.7896], ["Si", 0.8655, 0.8892, 0.8103], ["Si", 0.9523, 0.9094, 0.9553], ["Si", 0.0106, 0.4362, 0.5646], ["O", 0.6951, 0.7922, 0.4501], ["Hf", 0.379, 0.3557, 0.6874], ["O", 0.0245, 0.5201, 0.8757], ["Hf", 0.8315, 0.1749, 0.5203], ["O", 0.0938, 0.1347, 0.5807], ["O", 0.9645, 0.9394, 0.8404], ["Si", 0.5875, 0.8467, 0.928], ["O", 0.2234, 0.6649, 0.5435], ["O", 0.0648, 0.5527, 0.5812], ["Si", 0.4052, 0.3352, 0.883], ["O", 0.132, 0.6173, 0.9814], ["O", 0.0253, 0.9819, 0.4516], ["O", 0.6974, 0.6243, 0.8395], ["O", 0.9153, 0.3487, 0.9101], ["O", 0.2823, 0.0413, 0.9289]]}, "definitions": "The barrier for holes is the channel's valence edge less the insulator's, and that for electrons is the insulator's conduction edge less the channel's. By our own rule, the glass's valence edge passes over one filled level for every 20 anions, which in oxides usually puts it 0.2 to 0.7 eV under the highest, and with nitrogen can put it further. Its conduction edge passes over up to as many empty levels that are spread over fewer than ten atoms.", "notes_on_the_results": {"caveats": ["The channel has next to no gap in this calculation, and any that the real one has would lower the barrier for electrons."]}, "run_times": ["r²SCAN and HSE06 on the channel's crystal in our DFT code (8 atoms): 55 s on 16 vCPUs (Intel Xeon).", "melt, quench and vibrations of the glass with PET-MAD, 6 runs (105 atoms): 878 to 936 s each on 4 vCPUs (Intel Xeon).", "r²SCAN relaxation of the glass in our DFT code, 6 runs (105 atoms): 92 to 231 s each on 16 vCPUs (AMD EPYC, Intel Xeon).", "levels of the glass in our DFT code, once with HSE06 and twice with dielectric-dependent PBE0, 6 runs (105 atoms): 227 to 608 s each on 16 vCPUs (AMD EPYC, Intel Xeon).", "melt and quench of the insulator on the channel with PET-MAD, 10 runs (254 atoms): 871 to 1,329 s each on 16 vCPUs (AMD EPYC, Intel Xeon).", "r²SCAN relaxation of the stack in our DFT code, 10 runs (254 atoms): 253 to 1,025 s each on 16 vCPUs (AMD EPYC, Intel Xeon)."]}